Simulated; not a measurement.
{"formula": "SrLaCuSi3", "space_group": "Fmmm", "property": "orbital make-up of the electronic states", "method": {"name": "r²SCAN, with Löwdin's projections of the states", "program": "our DFT code", "known_error": "In our tests on 61 crystals, our DFT code and VASP agreed within 0.05 eV on a centre and 1 point on a share nine times in ten, but another choice of orbitals often changes a share by 10 to 60% of itself, and typically moves a centre by 0.1 eV, or by 0.3 for an early metal's d and 0.7 for a metal's p."}, "notes": ["Our DFT code projects the states on free atoms' orbitals, made orthogonal by Löwdin's method, and our own script averages over energy, so counts and shares are approximate.", "A shell's centre is the mean energy of the middle 80% of its filled states, over all its element's atoms, and its marks are the means around their 10% and 90% points. Its count includes its share of the bonds, so a formally empty shell has one too.", "Energies are from the Fermi level, and states are counted down to −12 eV, or −17 for La 5d and Si 3p. A shell may have gaps between its marks, so its centre is a mean and needn't be a level. Weight in a distant band can pull a mark far out, and the centre too.", "Densities of states are of both spins, and are converged to about 5%, except beside narrow peaks and in dips. Those at the Fermi level are averaged over about 0.1 eV, so beside a steep edge they take in its tail.", "The rest of the states lies in shells that aren't named, such as most elements' outer s, or in no orbital, as between the atoms. Most metals' empty p shells aren't projected on, so their neighbours' counts and shares take in part of that weight.", "The empty d shell of Sr is projected on for the shares, and not for the counts.", "The d shells of Sr and La are wide enough to take in part of the neighbours' states, so their weight in the filled states and at the Fermi level can be too high.", "The f shell of La is empty in the free atom, so its count is mixed in from other states, and its weight in the filled states and at the Fermi level depends much on the projection."], "values": {"filled_shells": {"La 5d": {"electrons_per_atom": 2.3, "centre_eV": -2.37, "lower_mark_eV": -7.7, "upper_mark_eV": -0.3}, "La 4f": {"electrons_per_atom": 0.2, "centre_eV": -1.96, "lower_mark_eV": -5.7, "upper_mark_eV": -0.3}, "Cu 3d": {"electrons_per_atom": 9.7, "centre_eV": -3.62, "lower_mark_eV": -4.3, "upper_mark_eV": -2.7}, "Si 3p": {"electrons_per_atom": 3.2, "centre_eV": -3.06, "lower_mark_eV": -6.7, "upper_mark_eV": -1.1}}, "states_at_the_fermi_level_per_eV_per_atom": 0.44, "mean_states_per_eV_per_atom_in_ranges_from_the_fermi_level": {"−1.5 to 0 eV": 0.38, "−0.3 to 0 eV": 0.35, "0 to 0.3 eV": 0.43, "0 to 1.5 eV": 0.44}, "shares_at_the_fermi_level_percent": {"La 5d": 36, "Sr 4d": 25, "Si 3p": 22, "La 4f": 3, "Cu 3d": 3, "the rest": 11}, "states_at_the_fermi_level_per_eV_per_atom_of_its_element": {"Sr 4d": 0.68, "La 5d": 0.95, "La 4f": 0.083, "Cu 3d": 0.077, "Si 3p": 0.19}}, "structure": {"cell": {"a": 8.169, "b": 9.062, "c": 14.191}, "sites": [["Sr", "8f", 0.25, 0.25, 0.25], ["La", "8h", 0, 0.2423, 0], ["Cu", "8i", 0, 0, 0.333], ["Si", "8i", 0, 0, 0.1668], ["Si", "16n", 0.2447, 0, 0.4167]], "relaxed_in": "r²SCAN", "starting_structure": "a calculated one from the Open Quantum Materials Database"}, "ground_state": {"method": "r²SCAN", "program": "our DFT code", "energy_above_hull_meV_per_atom": 10, "magnetic_order": "none"}, "notes_on_the_results": {"notes": ["Within 1.5 eV of the Fermi level the density of states, per eV and atom and averaged over about 0.1 eV, is highest (0.87) at +1.45 eV. Within 1.5 eV of the Fermi level it is lowest (0.17) at −0.65 eV."]}, "run_times": {"this_property": ["Our DFT code, r²SCAN single point with density of states, 2 runs (12 atoms, 7×7×7 k-mesh, 12×12×12 k-mesh for the density of states): 36 to 48 s each on 16 vCPUs (AMD EPYC).", "Of these, the runs added for the analysis of the shells (methods run: r²SCAN) used 9.6 vCPU-minutes.", "Of these, the runs added for the analysis of the Fermi level (methods run: r²SCAN) used 13 vCPU-minutes.", "A calculation may also rest on runs that weren't added for it."]}}